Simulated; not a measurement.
{"formula": "CsK4AuBi2", "space_group": "P6_3/mmc", "property": "electric field gradients and quadrupole couplings", "method": {"name": "r²SCAN+rVV10", "program": "dft", "known_error": "These runs use's own PAW data, which differ from the ground state's."}, "notes": ["Spin–orbit coupling is left out, which can move the gradients at and beside Au and Bi. In our tests it moved some heavy elements' by next to nothing, and Bi's in Bi₂Se₃ by over half.", "The remaining notes are on the crystal's structure and ground state.", "The ground state's two gaps alone don't show whether spin–orbit coupling has inverted the bands.", "Without spin–orbit coupling, the gap in r²SCAN+rVV10 of a compound of Pb, Bi or Po can be far wider than the real one, as it is in PbTe and Bi₂Te₃.", "With spin–orbit coupling a gap in r²SCAN+rVV10 is usually too narrow, unless the bands are inverted, so it needn't be nearer the real one than the gap without."], "structure": {"cell": {"a": 6.1, "c": 20.822}, "sites": [["Cs", "2c", "1/3", "2/3", 0.25], ["K", "4e", 0, 0, 0.1471], ["K", "4f", "1/3", "2/3", 0.0502], ["Au", "2d", "1/3", "2/3", 0.75], ["Bi", "4f", "1/3", "2/3", 0.6182]], "relaxed_in": "r²SCAN+rVV10", "starting_structure": "a calculated one, made by putting other elements into a structure from the Materials Project or the Crystallography Open Database and relaxing it with the learned potential PET-OMat"}, "values": {"sites": {"Cs": {"Vzz_1e21_V_per_m2": 3.93, "asymmetry": 0.0, "isotope": "133Cs", "quadrupole_coupling_size_MHz": 0.326, "highest_NQR_line_MHz": 0.07}, "K1": {"Vzz_1e21_V_per_m2": 3.37, "asymmetry": 0.0, "isotope": "39K", "quadrupole_coupling_size_MHz": 4.92, "highest_NQR_line_MHz": 2.46}, "K2": {"Vzz_1e21_V_per_m2": 0.22, "asymmetry": 0.0, "isotope": "39K", "quadrupole_coupling_size_MHz": 0.327, "highest_NQR_line_MHz": 0.163}, "Au": {"Vzz_1e21_V_per_m2": -46.6, "asymmetry": 0.0, "isotope": "197Au", "quadrupole_coupling_size_MHz": 617, "highest_NQR_line_MHz": 308}, "Bi": {"Vzz_1e21_V_per_m2": 36.5, "asymmetry": 0.0, "Vzz_axis": "along c (towards a neighbouring Au)", "isotope": "209Bi", "quadrupole_coupling_size_MHz": 373, "highest_NQR_line_MHz": 62.1}}}, "ground_state": {"method": "r²SCAN+rVV10", "program": "dft", "energy_above_hull_meV_per_atom": 23, "magnetic_order": "none"}, "notes_on_the_results": {"notes": ["The gradients are for atoms at rest. Vzz is the tensor's principal value of largest size. A coupling is the size of eQVzz/h, for the isotope's tabulated quadrupole moment Q (Stone, IAEA, INDC(NDS)-0833, 2021, and for Bi arXiv:2503.19488). A site's number counts its element's sites in the structure's order.", "By Löwdin's projections in the DFT code, Bi's p orbital along the axis of Vzz holds 1.30 electrons, and the two across it 1.57 each on average. These counts move charge from anions to cations, so they compare only between sites with like neighbours, and to about 0.03 electron. In our tests such counts followed large changes of a gradient, but not always those of about 10%.", "The gradient at Au is less sure than the known error says. Those of linear gold(I) were 11 to 38% too small, and those of square-planar gold(III) up to 1.9 mm/s off, most of all where the measured one is near zero."]}, "run_times": {"this_property": ["r²SCAN+rVV10 single point with electric field gradients (16 atoms, 72 k-points): 62 s on 4 vCPUs (Intel Xeon).", "r²SCAN+rVV10 single point (16 atoms, 72 k-points): 59 s on 4 vCPUs (Intel Xeon).", "Together these used 8.1 vCPU-minutes."]}}